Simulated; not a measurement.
{"formula": "YCrGa5", "space_group": "P4/mmm", "property": "magnetic moments under pressure", "method": {"name": "r²SCAN, from cells of slightly less and more volume with the shape and atoms relaxed, at 0 K", "program": "dft", "known_error": "In our tests of r²SCAN on three strongly magnetic metals, the net moment's fall with pressure was within 12% of the measured one in two of them, but three times too small in YFe₂, and in 29 crystals whose d ln m/d ln V was 1 or more, another meta-GGA found no magnetic order in half, and typically differed by a factor of two in the rest."}, "notes": ["The remaining notes are on the crystal's structure and ground state.", "r²SCAN puts the magnetic metals Cr, Fe and Co too low in energy beside many of their compounds, so one that has been made can seem unstable, most of all where that element is among its competing phases.", "r²SCAN can give a metal moments that are too large, or that the real one lacks, and can choose the wrong order."], "caution": "The crystal's structure or ground state is in some doubt; see the notes after the results.", "structure": {"cell": {"a": 4.299, "c": 6.95}, "sites": [["Y", "1a", 0, 0, 0], ["Cr", "1b", 0, 0, 0.5], ["Ga", "1c", 0.5, 0.5, 0], ["Ga", "4i", 0, 0.5, 0.3023]], "relaxed_in": "r²SCAN", "starting_structure": "a calculated one from the Alexandria database"}, "values": {"log_moment_slope_with_log_volume": 0.95, "hydrostatic_bulk_modulus_GPa": 75.4}, "ground_state": {"method": "r²SCAN", "program": "dft", "energy_above_hull_meV_per_atom": 54, "magnetic_order": "ferromagnetic", "kind_of_order_is_decided_in_this_method": false}, "notes_on_the_results": {"notes": ["With 2% less and more volume (steps of 0.02 in ln V), and the shape and atoms relaxed, in the same magnetic order, the pressure changes by +1.58 and −1.43 GPa, which is a bulk modulus of 75.4 GPa. Each 1% of volume changes a by 0.39% and c by 0.23%.", "The integral of the spin density's size, which is 0.55 μB per atom, changes by −1.88% when squeezed and by +1.91% when stretched, so d ln m/d ln V is 0.95. The net moment changes by −0.042 and +0.044 μB per formula unit.", "The remaining notes are on the crystal's structure and ground state.", "The magnetic order is undecided, since the lowest states are too close to rank with confidence."]}, "run_times": {"this_property": ["r²SCAN relaxation in a fixed cell, 5 runs (7 atoms, 640 k-points, spin-polarised): from 12 s (1 step) to 22 s (3 steps) on 16 vCPUs (Intel Xeon), summing to 81 s."]}}